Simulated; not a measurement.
{"formula": "CaMg2Ti2O7", "space_group": "Imm2", "property": "electric field gradients and quadrupole couplings", "method": {"name": "r²SCAN", "program": "dft", "known_error": "In our tests on 74 crystals, 83 quadrupole couplings of various elements lay typically 10% from the measured ones, and within 25% four times in five, though small ones can be far off."}, "notes": ["The gradients are for atoms at rest. Vzz is the tensor's principal value of largest size. A coupling is the size of eQVzz/h, for the isotope's tabulated quadrupole moment Q (Stone, IAEA, INDC(NDS)-0833, 2021). A site's number counts its element's sites in the structure's order.", "The remaining notes are on the crystal's structure and ground state.", "The gap in r²SCAN is typically 20 to 30% too narrow, by our tests."], "caution": "Some of these results are doubtful; see the notes after them.", "values": {"sites": {"Ca": {"Vzz_1e21_V_per_m2": 1.56, "asymmetry": 0.01, "isotope": "43Ca", "quadrupole_coupling_size_MHz": 1.54, "highest_NQR_line_MHz": 0.33}, "Mg": {"Vzz_1e21_V_per_m2": -1.82, "asymmetry": 0.85, "isotope": "25Mg", "quadrupole_coupling_size_MHz": 8.74, "highest_NQR_line_MHz": 2.37}, "Ti": {"Vzz_1e21_V_per_m2": -3.22, "asymmetry": 0.96, "Vzz_axis": "towards a neighbouring O", "isotope": "49Ti", "quadrupole_coupling_size_MHz": 19.2, "highest_NQR_line_MHz": 3.71}, "O1": {"Vzz_1e21_V_per_m2": 1.15, "asymmetry": 0.82, "isotope": "17O", "quadrupole_coupling_size_MHz": 0.715, "highest_NQR_line_MHz": 0.195}, "O2": {"Vzz_1e21_V_per_m2": -2.55, "asymmetry": 0.9, "isotope": "17O", "quadrupole_coupling_size_MHz": 1.58, "highest_NQR_line_MHz": 0.424}, "O3": {"Vzz_1e21_V_per_m2": -0.75, "asymmetry": 0.62, "isotope": "17O", "quadrupole_coupling_size_MHz": 0.465, "highest_NQR_line_MHz": 0.131}, "O4": {"Vzz_1e21_V_per_m2": -1.61, "asymmetry": 0.44, "isotope": "17O", "quadrupole_coupling_size_MHz": 0.996, "highest_NQR_line_MHz": 0.289}}}, "structure": {"cell": {"a": 3.921, "b": 16.322, "c": 4.128}, "sites": [["Ca", "2a", 0, 0, 0], ["Mg", "4d", 0, 0.2522, 0.3994], ["Ti", "4d", 0, 0.3874, 0.9455], ["O", "2b", 0, 0.5, 0.847], ["O", "4d", 0, 0.1162, 0.387], ["O", "4d", 0, 0.2672, 0.8951], ["O", "4d", 0, 0.3859, 0.3789]], "relaxed_in": "r²SCAN", "starting_structure": "a calculated one from the Alexandria database"}, "ground_state": {"method": "r²SCAN", "program": "dft", "energy_above_hull_meV_per_atom": 67, "magnetic_order": "none"}, "notes_on_the_results": {"notes": ["Where the asymmetry is near 1, Vzz's sign and axis say little."]}, "run_times": {"this_property": ["r²SCAN single point with electric field gradients (12 atoms, 320 k-points): 21 s on 4 vCPUs (AMD EPYC)."]}}